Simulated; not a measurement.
{"formula": "Sr4Se3S", "space_group": "R-3m", "property": "point defect", "of": {"defect": "Ce on Sr's site", "site": ["Sr", "6c", 0, 0, 0.3757]}, "method": {"name": "r²SCAN+rVV10 supercell at one k-point, searched from several starting structures in PBEsol, corrected for its size, and set against HSE06's band edges", "program": "VASP 6.6.1, with our DFT code for the band edges and the permittivity, and pydefect 0.10.1 for the correction", "known_error": "Levels of a 4f shell weren't checked against measurement, but in r²SCAN Eu's lay 1.1 and 2.9 eV nearer the valence band, in two crystals, than an empirical model of spectra puts them; formation energies were 0.5 eV off for Schottky and Frenkel pairs, nearly all in halides, and a like calculation of neutral oxygen vacancies was 0.8 eV off."}, "notes": ["Each charge's spin was chosen at a k-point that splits degenerate levels, and in PBEsol unless another came close there, so a higher one may be the true one. Only the nearest neighbours are listed, so longer bonds may be left out.", "The remaining notes are on the crystal's structure and ground state.", "The gap in r²SCAN+rVV10 is typically 20 to 30% too narrow, by our tests."], "caution": "Some of these results are doubtful; see the notes after them.", "structure": {"cell": {"a": 4.373, "c": 42.869}, "sites": [["Sr", "6c", 0, 0, 0.127], ["Sr", "6c", 0, 0, 0.3757], ["Se", "3a", 0, 0, 0], ["Se", "6c", 0, 0, 0.2486], ["S", "3b", 0, 0, 0.5]], "relaxed_in": "r²SCAN+rVV10", "starting_structure": "a calculated one from the Materials Project"}, "values": {"stable_charges": null, "transition_levels": null, "formation_energy_with_fermi_level_at_valence_band_top_eV": null, "formation_energy_with_fermi_level_in_mid_gap_eV": null}, "ground_state": {"method": "r²SCAN+rVV10", "program": "our DFT code", "energy_above_hull_meV_per_atom": 4, "magnetic_order": "none"}, "notes_on_the_results": {"notes": ["Charges from +2 to −4 were calculated, in a supercell of 56 atoms whose images lie 11.6 Å apart. There, at one mean-value k-point, away from Γ, VASP relaxed 28 defect structures with PBEsol, and then, with r²SCAN+rVV10, the best at each charge that the defect held. A relaxation stops, often at its first step in the second functional, once it is predicted to gain under 4 meV more in the first or 8 meV in the second, and that gain is counted. One that runs out of steps may have up to 50 meV left. The size correction (after Kumagai and Oba) uses a static permittivity of 10.2. Of two sites it is on the one that is lowest at a charge of +2, by 0.05 eV in PBEsol. Its other charges were started only there, and on another site its levels may differ.", "The band edges are HSE06's, by our DFT code, 3.1 eV apart. Aligned by the mean electrostatic potential, HSE06's valence-band top lies 0.33 eV below r²SCAN+rVV10's, and its conduction-band bottom 0.19 eV above r²SCAN+rVV10's, whose gap is 2.57 eV with the supercell's settings. Unless it is said below, a deep level stays put while those edges move, so its depth changes by that edge's shift.", "The defect's levels aren't settled, since at a charge of −2, −3 and −4 a run didn't finish or didn't settle.", "The study goes on without counting those runs of the defect, so none of the numbers below is settled. That leaves no calculated state at a charge of −3 and −4, though one there may be stable. It may lie far lower, so any formation energy below may be far too high, and any charge beyond those that were calculated is a guess. As the Fermi level rises through the gap, the defect's charge goes from +2 to +1, then 0. (+2/+1) lies 0.74 eV above the valence-band top and 2.35 eV below the conduction-band bottom. (+1/0) lies 2.95 eV above the valence-band top and 0.14 eV below the conduction-band bottom.", "At a charge of +2, it has 6 Se at 2.89 Å, where Sr had 6 Se at 3.11 Å. At a charge of +1, with one unpaired electron and 97% of the atoms' spin on one Ce, it has 6 Se at 3.00 Å, where Sr had 6 Se at 3.11 Å. At a charge of 0, with two unpaired electrons and 86% of the atoms' spin on one Ce, it has 6 Se at 3.06 Å, where Sr had 6 Se at 3.11 Å.", "Formation energy, not settled: −0.44 eV with the Fermi level in mid-gap (−2.73 eV at the valence-band top and 0.96 eV at the conduction-band bottom), under the conditions of growth that favour the defect most, with chemical potentials, counted from the elements at 0 K, of 0.00 eV for Ce and −0.29 eV for Sr, in equilibrium with solid SrS from the Materials Project and solid CeS from the Materials Project. Where the energy is below zero, the defect would form until it had moved the Fermi level. These energies put the crystal 4 meV per atom above its competing phases of other formulas, which is within the functional's error, so it is taken as level with them, which narrows the chemical potentials' range or fixes them.", "At a charge of +2 the defect can capture an electron from the conduction-band bottom, which frees 2.35 eV. Its luminescence isn't settled, since its levels aren't, so these numbers are only for information. The atoms then move, by 2.4 amu^½ Å in mass-weighted distance, and give 0.36 eV to phonons, so the emission peaks at 1.99 eV. Of that relaxation, 0.16 eV is the correction for the cell's size, mostly for the ions' polarisation beyond it. The motion and its forces are only those within the cell. By the forces that set off that motion, the phonons' mean energy is 33 meV, and so the Huang–Rhys factor is 11. That makes the band 0.26 eV wide at half its height in the cold, and 0.34 eV at 300 K. The two states' parabolas cross 2.7 eV up, which is the classical barrier to capture without light. Any error in HSE06's gap passes into these energies.", "At a charge of −2 and −3 at least one starting structure didn't settle, or rearranged the whole cell, and is left out. Where Ce has a partly filled d or f shell, its levels are less sure, since r²SCAN misplaces such a shell. At a charge of −2 a state with two unpaired electrons lay lowest in PBEsol, but had some of its charge in a band. So the one that was kept, with no unpaired electrons, may be an excited state, and that charge more stable than it seems. Spin–orbit coupling is left out, though it is strong in the f shell of Ce."]}, "run_times": {"this_property": ["Our DFT code, r²SCAN single point, 2 runs (8 atoms): 5 s (49 k-points) and 12 s (196 k-points) on 4 vCPUs (AMD EPYC).", "Our DFT code, r²SCAN single point with band energies, 2 runs (8 atoms, 49 k-points): 9 s (bands at 9 k-points) and 11 s (bands at 41 k-points) on 4 vCPUs (AMD EPYC).", "Our DFT code, HSE06 single point with band energies (8 atoms, 49 k-points, bands at 1 k-point): 26 s on 16 vCPUs (AMD EPYC).", "Our DFT code, r²SCAN single point with band energies (8 atoms, 100 k-points, bands at 4 k-points): 16 s on 4 vCPUs (Intel Xeon).", "Our DFT code, r²SCAN DFPT Γ-point phonons, permittivity and Born charges with their ground state (8 atoms, 49 k-points, further k-points of its own for the field's response): 14 s on 16 vCPUs (AMD EPYC).", "pydefect, finite-size charge corrections, 27 runs: 2 to 3 s each on 4 vCPUs, summing to 58 s.", "Its runs, timed or not, include those on the perfect crystal, and any on an element, but not those behind its hull of competing phases."]}}